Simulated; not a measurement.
{"material": "amorphous Si₅₉Mg₄₁ oxynitride with 36% N", "family": "silicate glasses and oxynitrides", "design": {"base": "Si", "second": "Mg", "second_percent": 41, "third": null, "third_percent": 0, "fourth": null, "fourth_percent": 0, "nitrogen": 36}, "nominal_atomic_percent": {"Mg": 17.47, "N": 20.66, "O": 36.74, "Si": 25.13}, "method": "One cell of this glass, which learned potentials quenched from the melt and DFT then relaxed. One cell's values scatter about the glass's. Springs kept the hot anions from pairing. So fast a quench leaves more disorder than a real glass has, and the composition may really crystallise or unmix. VASP then calculated the cells in r²SCAN+rVV10 at one k-point, without spin. A cell counts as relaxed if no force is over 0.15 eV/Å. A learned potential proposes how the ions follow a strain or a field, and directions in which it slides are pinned. That can leave one cell's modulus a fifth too high. The moduli are Voigt's averages, an upper bound. Neighbours are counted within 1.32 times the cation's usual distance to its three nearest anions, and their means are over the cations. The mean bond length averages each kind of bond's median. The formation energy is from the elements' crystals and molecules, whose runs had their own cutoff and k-meshes, with no correction. The electrons' responses are plain r²SCAN's. The spectrum is of independent electrons on a finer mesh, with the empty bands raised by HSE06's shift. Tauc's line is fitted where α is 30,000 to 200,000 per cm, and no gap is given where it ends well below the cells' lowest transitions. The index is at 633 nm, from ε∞ in a finite field, with that spectrum's dispersion.", "check_against_measurements": {"summary": "Against measurements on dense films and bulk glasses of oxides and oxynitrides, this method's mean error, and its root-mean-square error in a change, were: density 1% low and 5% (45 cases); Young's modulus 18% low and 21% (29 cases); index 1% high and 3% (34 cases); dielectric constant κ 3% low and 37% (76 cases); Tauc gap 13% low and 23% (31 cases, and 1 with no value). Over amorphous materials of all sorts, they were 1% high and 2% for 50 bond lengths, and 1% high and 13% for 53 coordination numbers. No formation energy or thermal conductivity was compared.", "properties": {"density": {"bar": "met", "least_change_taken_as_resolved": "12%"}, "Young's modulus": {"bar": "missed, with an error in a change of 21% (23% among films), against a bar of 11% and 64% for predicting no change", "least_change_taken_as_resolved": "26%"}, "refractive index": {"bar": "missed, with an error in a change of 4.1% among films, against a bar of 3.5% and 19% for predicting no change", "least_change_taken_as_resolved": "7%"}, "dielectric constant κ": {"bar": "missed, with an error in a change of 37% (45% among films), against a bar of 15% and 90% for predicting no change", "least_change_taken_as_resolved": "45%"}, "Tauc gap": {"bar": "missed, with an error in a change of 23%, against a bar of 9% and 39% for predicting no change", "least_change_taken_as_resolved": "26%"}, "mean bond length": {"bar": "missed, with an error in a change of 2.7% among films, against a bar of 2% and 22% for predicting no change", "least_change_taken_as_resolved": "4%"}, "mean coordination number": {"bar": "missed, with an error in a change of 13% (15% among films), against a bar of 10% and 69% for predicting no change", "least_change_taken_as_resolved": "17%"}}}, "atoms_in_the_cell": {"Mg": 17, "N": 20, "O": 35, "Si": 24}, "density_g_per_cm3": 2.899, "youngs_modulus_gpa": 141.762, "mean_coordination": 4.317, "mean_bond_length_angstrom": 1.862, "formation_energy_ev_per_atom": -2.288, "static_dielectric_constant": 8.604, "refractive_index": 1.754, "tauc_gap_ev": 5.211, "bulk_modulus_gpa": 101.3, "shear_modulus_gpa": 55.954, "electronic_dielectric_constant": 3.015, "hse06_gap_between_levels_at_gamma_ev": 4.116, "failures": [], "structure_from_the_learned_potential": {"cubic_cell_side_angstrom": 10.362, "positions_angstrom": {"Mg": [[0.308, 6.835, 3.295], [0.842, 1.651, 7.968], [3.654, 9.639, 5.55], [2.244, 9.196, 8.168], [3.248, 6.929, 3.854], [5.278, 9.56, 2.714], [3.589, 1.852, 3.104], [7.491, 1.88, 8.735], [7.228, 5.486, 8.891], [9.678, 5.174, 6.752], [7.817, 1.135, 1.705], [2.319, 3.64, 6.148], [0.354, 1.943, 2.493], [4.227, 5.025, 9.877], [7.547, 2.686, 4.3], [8.528, 0.791, 6.258], [3.574, 10.147, 0.598]], "N": [[10.113, 3.743, 0.775], [9.602, 6.283, 1.721], [0.168, 1.364, 6.067], [8.7, 8.062, 7.539], [9.484, 8.773, 2.573], [2.191, 5.047, 10.087], [10.183, 6.878, 5.504], [1.559, 9.23, 6.082], [0.964, 3.65, 4.625], [1.077, 7.202, 8.102], [9.227, 9.548, 5.144], [5.053, 6.259, 5.562], [2.118, 3.109, 2.105], [3.597, 4.016, 4.383], [9.198, 5.856, 9.306], [8.714, 3.424, 5.937], [9.72, 0.956, 0.815], [9.665, 8.466, 10.206], [7.585, 7.764, 4.596], [5.953, 3.525, 5.586]], "O": [[1.375, 2.384, 9.943], [6.721, 1.733, 0.097], [5.199, 1.426, 7.354], [7.579, 4.775, 0.817], [7.316, 7.722, 1.13], [2.458, 6.625, 5.749], [6.977, 2.819, 2.509], [5.647, 6.389, 9.846], [7.587, 5.624, 6.838], [6.883, 3.625, 8.162], [4.847, 8.479, 4.349], [9.412, 2.296, 8.745], [3.532, 0.175, 9.023], [0.79, 10.26, 8.987], [6.248, 8.627, 6.634], [3.8, 8.242, 7.193], [4.271, 1.152, 4.921], [7.146, 10.106, 2.986], [1.841, 8.145, 3.368], [4.583, 1.326, 1.434], [1.09, 4.554, 7.473], [7.704, 0.192, 7.862], [3.452, 5.652, 7.921], [1.981, 5.71, 3.027], [5.978, 5.101, 3.255], [1.015, 0.306, 3.683], [5.21, 3.915, 0.986], [2.698, 2.158, 7.393], [4.87, 8.646, 0.957], [1.539, 9.718, 1.084], [3.326, 10.161, 2.77], [4.346, 2.671, 9.46], [6.883, 1.157, 5.339], [9.287, 2.07, 3.758], [6.511, 8.748, 9.243]], "Si": [[7.29, 4.051, 6.64], [1.812, 9.575, 2.722], [5.099, 4.705, 4.659], [10.059, 2.312, 10.2], [9.219, 5.195, 0.565], [3.875, 1.582, 8.309], [0.144, 9.939, 0.082], [8.98, 7.787, 1.322], [6.035, 7.736, 5.265], [0.459, 10.267, 5.261], [1.539, 3.75, 0.596], [6.531, 4.253, 1.946], [10.043, 2.71, 5.1], [6.036, 7.844, 0.138], [8.304, 9.145, 3.666], [8.879, 7.926, 5.796], [5.276, 2.341, 0.419], [1.163, 7.543, 6.295], [2.108, 4.183, 3.486], [1.794, 5.57, 8.528], [3.821, 6.717, 6.713], [5.49, 1.791, 5.786], [7.275, 9.015, 7.866], [9.738, 7.412, 8.835]]}}, "structure_relaxed_by_dft": {"cubic_cell_side_angstrom": 10.336, "positions_angstrom": {"Mg": [[0.326, 6.811, 3.294], [0.842, 1.669, 7.95], [3.655, 9.606, 5.548], [2.244, 9.172, 8.16], [3.248, 6.93, 3.833], [5.252, 9.542, 2.714], [3.575, 1.836, 3.104], [7.461, 1.885, 8.705], [7.222, 5.477, 8.865], [9.674, 5.142, 6.671], [7.797, 1.139, 1.706], [2.312, 3.626, 6.13], [0.347, 1.946, 2.472], [4.217, 4.988, 9.821], [7.531, 2.674, 4.289], [8.516, 0.784, 6.247], [3.554, 10.114, 0.61]], "N": [[10.088, 3.727, 0.786], [9.577, 6.27, 1.732], [0.177, 1.373, 6.046], [8.673, 8.038, 7.524], [9.468, 8.776, 2.561], [2.185, 5.042, 10.073], [10.171, 6.859, 5.49], [1.569, 9.212, 6.07], [0.937, 3.685, 4.61], [1.072, 7.179, 8.083], [9.216, 9.521, 5.131], [5.056, 6.235, 5.565], [2.115, 3.088, 2.105], [3.584, 3.987, 4.38], [9.187, 5.833, 9.292], [8.687, 3.415, 5.913], [9.689, 0.954, 0.804], [9.637, 8.44, 10.181], [7.569, 7.745, 4.582], [5.941, 3.507, 5.56]], "O": [[1.372, 2.384, 9.906], [6.709, 1.738, 0.099], [5.196, 1.413, 7.339], [7.558, 4.765, 0.811], [7.292, 7.695, 1.138], [2.467, 6.61, 5.731], [6.946, 2.822, 2.509], [5.629, 6.359, 9.819], [7.581, 5.621, 6.807], [6.851, 3.63, 8.138], [4.827, 8.44, 4.331], [9.379, 2.308, 8.712], [3.526, 0.171, 9.013], [0.78, 10.237, 8.946], [6.224, 8.62, 6.617], [3.786, 8.215, 7.192], [4.264, 1.133, 4.903], [7.121, 10.081, 2.972], [1.822, 8.129, 3.385], [4.575, 1.317, 1.439], [1.083, 4.528, 7.458], [7.691, 0.199, 7.847], [3.445, 5.617, 7.901], [2.002, 5.699, 3.001], [5.941, 5.115, 3.241], [1.015, 0.321, 3.676], [5.188, 3.913, 0.986], [2.695, 2.145, 7.366], [4.843, 8.604, 0.967], [1.525, 9.693, 1.072], [3.307, 10.125, 2.752], [4.333, 2.674, 9.435], [6.877, 1.141, 5.325], [9.26, 2.051, 3.736], [6.487, 8.729, 9.23]], "Si": [[7.27, 4.046, 6.614], [1.785, 9.547, 2.713], [5.078, 4.691, 4.651], [10.025, 2.311, 10.168], [9.201, 5.18, 0.572], [3.87, 1.572, 8.289], [0.132, 9.916, 0.071], [8.957, 7.772, 1.325], [6.023, 7.709, 5.256], [0.47, 10.247, 5.252], [1.542, 3.739, 0.602], [6.509, 4.26, 1.943], [10.016, 2.709, 5.075], [6.012, 7.814, 0.143], [8.284, 9.129, 3.658], [8.86, 7.901, 5.784], [5.261, 2.339, 0.425], [1.173, 7.528, 6.281], [2.103, 4.172, 3.477], [1.778, 5.55, 8.514], [3.824, 6.691, 6.706], [5.483, 1.779, 5.769], [7.255, 8.996, 7.853], [9.712, 7.387, 8.813]]}}, "run_times": ["melt and quench on the learned potential PET-MAD-S 1.6 (with VASP's single points, to correct its pressure), 6 runs (96 to 99 atoms): 5,670 to 6,690 s each on 4 vCPUs (AMD EPYC).", "r²SCAN+rVV10 relaxation in VASP, 6 runs (96 to 99 atoms): 228 to 336 s each on 16 vCPUs (AMD EPYC, Intel Xeon).", "r²SCAN response to a field in VASP, 4 runs (96 to 99 atoms): 773 to 982 s each on 16 vCPUs (AMD EPYC).", "r²SCAN+rVV10 force constants in VASP, 4 runs (96 to 99 atoms): 386 to 585 s each on 16 vCPUs (AMD EPYC, Intel Xeon).", "r²SCAN+rVV10 elastic constants in VASP, 6 runs (96 to 99 atoms): 530 to 942 s each on 16 vCPUs (AMD EPYC).", "HSE06 levels in VASP, 4 runs (96 to 99 atoms): 117 to 148 s each on 16 vCPUs (AMD EPYC).", "r²SCAN optical spectrum in VASP, 4 runs (96 to 99 atoms): 315 to 411 s each on 16 vCPUs (AMD EPYC, Intel Xeon)."]}